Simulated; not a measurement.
{"formula": "PuIn", "space_group": "P4/mmm", "property": "electric field gradients and quadrupole couplings", "method": {"name": "r²SCAN", "program": "dft", "known_error": "In our tests on 74 crystals, none a known magnet or with a U, 83 quadrupole couplings lay typically 10% from the measured ones, but small ones can be far off, and in four salts with nearly degenerate d orbitals Fe's Mössbauer splittings were mostly 1.6 to 3 times too large."}, "notes": ["The gradients are for atoms at rest. Vzz is the tensor's principal value of largest size. A coupling is the size of eQVzz/h, for the isotope's tabulated quadrupole moment Q (Stone, IAEA, INDC(NDS)-0833, 2021).", "Spin–orbit coupling is left out, which can move the gradients at and beside Pu and In. In our tests it moved some heavy elements' by next to nothing, and Bi's in Bi₂Se₃ by over half.", "The gradients are those of the magnetic state, whose order, uneven filling of the orbitals or slight distortion can give a site a gradient or an asymmetry that the structure's symmetry forbids. Where it makes a site's atoms differ, the largest is given. An NQR line leaves out the hyperfine field of that order, which would split it.", "The remaining notes are on the crystal's structure and ground state.", "A partly filled 5f shell has several states in r²SCAN, and a calculation can end in one that is up to 0.1 eV per atom above the lowest, with another gap and another ranking of the magnetic orders. In our tests, r²SCAN's volumes for metals with moments on plutonium ran from 6% too small to 10% too large.", "The ground state's moments on plutonium are the spins alone, without the orbital moments that spin–orbit coupling brings. The real moments on plutonium, and their order, may be quite different, and in many such metals they vanish.", "DFT can miss strong correlation in the 5f bands of plutonium, so the real states at the Fermi level may be quite different.", "r²SCAN can give a metal moments that are too large, or that the real one lacks, and can choose the wrong order."], "structure": {"cell": {"a": 3.256, "c": 4.898}, "sites": [["Pu", "1a", 0, 0, 0], ["In", "1d", 0.5, 0.5, 0.5]], "relaxed_in": "r²SCAN", "starting_structure": "a calculated one from the Materials Project"}, "values": {"sites": {"Pu": {"Vzz_1e21_V_per_m2": null}, "In": {"Vzz_1e21_V_per_m2": -16.3, "asymmetry": 0.0, "Vzz_axis": "along c", "isotope": "115In", "quadrupole_coupling_size_MHz": 304, "highest_NQR_line_MHz": 50.7}}}, "ground_state": {"method": "r²SCAN", "program": "dft", "energy_above_hull_meV_per_atom": 5, "magnetic_order": "antiferromagnetic"}, "notes_on_the_results": {"notes": ["In 10²¹ V/m², Vzz comes out as −26.4 (asymmetry 0.00) at Pu. That isn't given as a value, since the f shell may be partly filled, and this calculation can't be relied on for which of its orbitals are filled.", "By Löwdin's projections, In's p orbital along the axis of Vzz holds 0.74 electrons, and the two across it 0.57 each on average. These counts move charge from anions to cations, so they compare only between sites with like neighbours, and to about 0.03 electron. In our tests an imbalance of under 0.2 electron followed the gradient poorly."]}, "run_times": {"this_property": ["r²SCAN single point with electric field gradients, 2 runs (4 atoms, spin-polarised): 41 s (3,888 k-points) and 83 s (9,216 k-points) on 16 vCPUs (AMD EPYC).", "r²SCAN single point (4 atoms, 2,000 k-points, spin-polarised): 45 s on 4 vCPUs (AMD EPYC).", "Together these used 36 vCPU-minutes."]}}